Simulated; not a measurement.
{"material": "amorphous Zn₁O₀.₇₃N₀.₁₈ on 4H-SiC", "family": "amorphous insulators on GaN and silicon carbide", "design": {"channel": "4H-SiC", "host": "Zn", "guest": null, "share": 0.3, "nitrogen": 0.2}, "what": "one periodic stack of amorphous Zn₁O₀.₇₃N₀.₁₈ and 4H-SiC(0001), with two interfaces", "formula": "Zn73C120H24N16O61Si120", "method": "Quenched from the melt with the learned potential PET-MAD, and partly relaxed in r²SCAN with the channel's inner planes held. The barriers use this stack's line-up, HSE06 edges for the channel, and dielectric-dependent PBE0 edges for the vibrating glass. The channel is two mirrored halves, whose backs are capped with hydrogen and face each other across a gap.", "check_against_measurements": {"summary": "Barriers for holes were compared with 18 photoemission values from three groups, mostly of simple oxides on GaN. A change of insulator within one group's values was 0.63 eV off, against 1.03 eV for predicting no change, but among the metal oxides alone it was hardly better than predicting no change. Barriers for electrons failed the same check (1.6 eV off, no better than no change), and oxynitrides, the interface's own dipole and the other properties are unchecked.", "properties": {"barrier for holes": {"bar": "missed, with an error in a change of 0.63 eV, where 0.5 was allowed and predicting no change gives 1.03", "least_change_taken_as_resolved": "0.65 eV"}}, "failed": {"barrier for electrons": "an error in a change of 1.63 eV, against a bar of 0.50 and 1.60 for predicting no change"}}, "known_limit": "Against 12 measured cases on GaN and SiC, ten of this method's conduction edges were within about 0.8 eV, as often high as low. MgO's was about 3 eV too low, and that of an oxide of Al and Ti 1.5 eV too high. So a change in the barrier for electrons between insulators was no better than predicting none.", "caveats": ["By our own rule, a cell is partly crystallised if its cations' strongest Bragg peak is over half a perfect crystal's. Glassy ones have 0.15 to 0.4 of it, and some lie between.", "The hybrid's gaps of these glasses can miss those of real films by about 2 eV either way. Silica's is 9.9 eV against a measured 8.9 (Afanas'ev and Stesmans, 2000), and MgO's barriers on GaN are 2.3 eV for holes and 0.1 for electrons, against a measured 1.2 and 2.8 (Supardan and colleagues, 2019)."], "quench_ps": 14.1, "partly_crystallised": false, "strongest_bragg_peak_of_the_cations": 0.361, "barriers_ev": {"electrons": -2.76, "holes": 1.778}, "r2scan_gap_at_one_k_point_ev": 0.136, "largest_force_left_ev_angstrom": 0.101, "structure_from_learned_potential": {"lattice_angstrom": [[9.228, 5.328, 0.0], [-9.228, 5.328, 0.0], [0.0, 0.0, 50.003]], "sites_fractional": [["Si", 0.0019, 0.5022, 0.5493], ["Si", 0.1686, 0.8367, 0.5492], ["Si", 0.9957, 0.9983, 0.5474], ["Si", 0.1624, 0.3322, 0.5483], ["Si", 0.334, 0.6713, 0.548], ["Si", 0.3315, 0.1663, 0.5498], ["Si", 0.4959, 0.5005, 0.5486], ["Si", 0.6627, 0.8348, 0.5486], ["Si", 0.4985, 0.0015, 0.5446], ["Si", 0.6652, 0.3333, 0.548], ["Si", 0.8295, 0.6671, 0.5513], ["Si", 0.8276, 0.1674, 0.5481], ["C", 0.1673, 0.669, 0.5358], ["C", 0.3307, 0.0025, 0.5348], ["C", 0.1649, 0.1668, 0.5361], ["C", 0.3301, 0.5004, 0.5362], ["C", 0.4989, 0.8329, 0.5344], ["C", 0.4977, 0.3345, 0.5363], ["C", 0.6641, 0.667, 0.5367], ["C", 0.8299, 0.9999, 0.5355], ["C", 0.6656, 0.1699, 0.534], ["C", 0.8328, 0.5021, 0.5368], ["C", 0.9971, 0.8315, 0.5365], ["C", 0.9984, 0.3338, 0.5357], ["Si", 0.1667, 0.6672, 0.4981], ["Si", 0.3321, 0.0005, 0.4976], ["Si", 0.1665, 0.1666, 0.4981], ["Si", 0.3326, 0.5, 0.498], ["Si", 0.4998, 0.8326, 0.4972], ["Si", 0.4995, 0.3333, 0.4982], ["Si", 0.6667, 0.6666, 0.4984], ["Si", 0.8326, 0.9998, 0.4979], ["Si", 0.6671, 0.168, 0.4971], ["Si", 0.8335, 0.5009, 0.4986], ["Si", 0.9991, 0.8322, 0.4984], ["Si", 0.9998, 0.3335, 0.498], ["C", 0.1667, 0.5, 0.4852], ["C", 0.3333, 0.8333, 0.4852], ["C", 0.1667, 1.0, 0.4852], ["C", 0.3333, 0.3333, 0.4852], ["C", 0.5, 0.6667, 0.4852], ["C", 0.5, 0.1667, 0.4852], ["C", 0.6667, 0.5, 0.4852], ["C", 0.8333, 0.8333, 0.4852], ["C", 0.6667, 1.0, 0.4852], ["C", 0.8333, 0.3333, 0.4852], ["C", 0.0, 0.6667, 0.4852], ["C", 0.0, 0.1667, 0.4852], ["Si", 0.1667, 0.5, 0.4473], ["Si", 0.3333, 0.8333, 0.4473], ["Si", 0.1667, 1.0, 0.4473], ["Si", 0.3333, 0.3333, 0.4473], ["Si", 0.5, 0.6667, 0.4473], ["Si", 0.5, 0.1667, 0.4473], ["Si", 0.6667, 0.5, 0.4473], ["Si", 0.8333, 0.8333, 0.4473], ["Si", 0.6667, 1.0, 0.4473], ["Si", 0.8333, 0.3333, 0.4473], ["Si", 0.0, 0.6667, 0.4473], ["Si", 0.0, 0.1667, 0.4473], ["C", 0.1667, 0.6667, 0.4347], ["C", 0.3333, 0.0, 0.4347], ["C", 0.1667, 0.1667, 0.4347], ["C", 0.3333, 0.5, 0.4347], ["C", 0.5, 0.8333, 0.4347], ["C", 0.5, 0.3333, 0.4347], ["C", 0.6667, 0.6667, 0.4347], ["C", 0.8333, 0.0, 0.4347], ["C", 0.6667, 0.1667, 0.4347], ["C", 0.8333, 0.5, 0.4347], ["C", 0.0, 0.8333, 0.4347], ["C", 0.0, 0.3333, 0.4347], ["Si", 0.1667, 0.6667, 0.397], ["Si", 0.3333, 0.0, 0.397], ["Si", 0.1667, 0.1667, 0.397], ["Si", 0.3333, 0.5, 0.397], ["Si", 0.5, 0.8333, 0.397], ["Si", 0.5, 0.3333, 0.397], ["Si", 0.6667, 0.6667, 0.397], ["Si", 0.8333, 0.0, 0.397], ["Si", 0.6667, 0.1667, 0.397], ["Si", 0.8333, 0.5, 0.397], ["Si", 0.0, 0.8333, 0.397], ["Si", 0.0, 0.3333, 0.397], ["C", 1.0, 0.5, 0.3845], ["C", 0.1667, 0.8333, 0.3845], ["C", 0.0, 0.0, 0.3845], ["C", 0.1667, 0.3333, 0.3845], ["C", 0.3333, 0.6667, 0.3845], ["C", 0.3333, 0.1667, 0.3845], ["C", 0.5, 0.5, 0.3845], ["C", 0.6667, 0.8333, 0.3845], ["C", 0.5, 1.0, 0.3845], ["C", 0.6667, 0.3333, 0.3845], ["C", 0.8333, 0.6667, 0.3845], ["C", 0.8333, 0.1667, 0.3845], ["Si", 1.0, 0.5, 0.3466], ["Si", 0.1667, 0.8333, 0.3466], ["Si", 0.0, 0.0, 0.3466], ["Si", 0.1667, 0.3333, 0.3466], ["Si", 0.3333, 0.6667, 0.3466], ["Si", 0.3333, 0.1667, 0.3466], ["Si", 0.5, 0.5, 0.3466], ["Si", 0.6667, 0.8333, 0.3466], ["Si", 0.5, 1.0, 0.3466], ["Si", 0.6667, 0.3333, 0.3466], ["Si", 0.8333, 0.6667, 0.3466], ["Si", 0.8333, 0.1667, 0.3466], ["C", 0.1667, 0.6667, 0.334], ["C", 0.3333, 0.0, 0.334], ["C", 0.1667, 0.1667, 0.334], ["C", 0.3333, 0.5, 0.334], ["C", 0.5, 0.8333, 0.334], ["C", 0.5, 0.3333, 0.334], ["C", 0.6667, 0.6667, 0.334], ["C", 0.8333, 0.0, 0.334], ["C", 0.6667, 0.1667, 0.334], ["C", 0.8333, 0.5, 0.334], ["C", 0.0, 0.8333, 0.334], ["C", 0.0, 0.3333, 0.334], ["H", 0.1667, 0.6667, 0.3126], ["H", 0.3333, 0.0, 0.3126], ["H", 0.1667, 0.1667, 0.3126], ["H", 0.3333, 0.5, 0.3126], ["H", 0.5, 0.8333, 0.3126], ["H", 0.5, 0.3333, 0.3126], ["H", 0.6667, 0.6667, 0.3126], ["H", 0.8333, 0.0, 0.3126], ["H", 0.6667, 0.1667, 0.3126], ["H", 0.8333, 0.5, 0.3126], ["H", 0.0, 0.8333, 0.3126], ["H", 0.0, 0.3333, 0.3126], ["Si", 0.999, 0.502, 0.0017], ["Si", 0.1664, 0.8351, 0.0008], ["Si", 0.0018, 0.0048, 0.001], ["Si", 0.1677, 0.3414, 0.9992], ["Si", 0.3343, 0.6704, 0.0009], ["Si", 0.328, 0.1643, 0.9992], ["Si", 0.5011, 0.4976, 0.9981], ["Si", 0.6706, 0.8374, 0.9989], ["Si", 0.5002, 0.9984, 0.9999], ["Si", 0.6626, 0.3291, 0.9989], ["Si", 0.8324, 0.6664, 0.0017], ["Si", 0.8361, 0.1714, 0.9978], ["C", 0.1674, 0.6688, 0.0132], ["C", 0.334, 1.0, 0.0125], ["C", 0.1665, 0.1717, 0.0127], ["C", 0.3371, 0.504, 0.0121], ["C", 0.5026, 0.8345, 0.0125], ["C", 0.4977, 0.3318, 0.012], ["C", 0.6654, 0.6675, 0.0121], ["C", 0.8337, 0.0036, 0.0121], ["C", 0.667, 0.1654, 0.0119], ["C", 0.83, 0.4983, 0.013], ["C", 0.0001, 0.8353, 0.013], ["C", 0.9992, 0.3352, 0.0127], ["Si", 0.1671, 0.667, 0.0507], ["Si", 0.3339, 0.0005, 0.0502], ["Si", 0.1669, 0.1681, 0.0501], ["Si", 0.3344, 0.5004, 0.05], ["Si", 0.5009, 0.8337, 0.0503], ["Si", 0.4995, 0.3332, 0.0497], ["Si", 0.6657, 0.6666, 0.05], ["Si", 0.8331, 0.0009, 0.0499], ["Si", 0.667, 0.1665, 0.0498], ["Si", 0.832, 0.499, 0.0505], ["Si", 0.0001, 0.8339, 0.0506], ["Si", 0.9995, 0.3328, 0.0502], ["C", 0.1667, 0.5, 0.0628], ["C", 0.3333, 0.8333, 0.0628], ["C", 0.1667, 1.0, 0.0628], ["C", 0.3333, 0.3333, 0.0628], ["C", 0.5, 0.6667, 0.0628], ["C", 0.5, 0.1667, 0.0628], ["C", 0.6667, 0.5, 0.0628], ["C", 0.8333, 0.8333, 0.0628], ["C", 0.6667, 1.0, 0.0628], ["C", 0.8333, 0.3333, 0.0628], ["C", 0.0, 0.6667, 0.0628], ["C", 0.0, 0.1667, 0.0628], ["Si", 0.1667, 0.5, 0.1007], ["Si", 0.3333, 0.8333, 0.1007], ["Si", 0.1667, 1.0, 0.1007], ["Si", 0.3333, 0.3333, 0.1007], ["Si", 0.5, 0.6667, 0.1007], ["Si", 0.5, 0.1667, 0.1007], ["Si", 0.6667, 0.5, 0.1007], ["Si", 0.8333, 0.8333, 0.1007], ["Si", 0.6667, 1.0, 0.1007], ["Si", 0.8333, 0.3333, 0.1007], ["Si", 0.0, 0.6667, 0.1007], ["Si", 0.0, 0.1667, 0.1007], ["C", 0.1667, 0.6667, 0.1133], ["C", 0.3333, 0.0, 0.1133], ["C", 0.1667, 0.1667, 0.1133], ["C", 0.3333, 0.5, 0.1133], ["C", 0.5, 0.8333, 0.1133], ["C", 0.5, 0.3333, 0.1133], ["C", 0.6667, 0.6667, 0.1133], ["C", 0.8333, 0.0, 0.1133], ["C", 0.6667, 0.1667, 0.1133], ["C", 0.8333, 0.5, 0.1133], ["C", 0.0, 0.8333, 0.1133], ["C", 0.0, 0.3333, 0.1133], ["Si", 0.1667, 0.6667, 0.1511], ["Si", 0.3333, 0.0, 0.1511], ["Si", 0.1667, 0.1667, 0.1511], ["Si", 0.3333, 0.5, 0.1511], ["Si", 0.5, 0.8333, 0.1511], ["Si", 0.5, 0.3333, 0.1511], ["Si", 0.6667, 0.6667, 0.1511], ["Si", 0.8333, 0.0, 0.1511], ["Si", 0.6667, 0.1667, 0.1511], ["Si", 0.8333, 0.5, 0.1511], ["Si", 0.0, 0.8333, 0.1511], ["Si", 0.0, 0.3333, 0.1511], ["C", 1.0, 0.5, 0.1635], ["C", 0.1667, 0.8333, 0.1635], ["C", 0.0, 0.0, 0.1635], ["C", 0.1667, 0.3333, 0.1635], ["C", 0.3333, 0.6667, 0.1635], ["C", 0.3333, 0.1667, 0.1635], ["C", 0.5, 0.5, 0.1635], ["C", 0.6667, 0.8333, 0.1635], ["C", 0.5, 1.0, 0.1635], ["C", 0.6667, 0.3333, 0.1635], ["C", 0.8333, 0.6667, 0.1635], ["C", 0.8333, 0.1667, 0.1635], ["Si", 1.0, 0.5, 0.2014], ["Si", 0.1667, 0.8333, 0.2014], ["Si", 0.0, 0.0, 0.2014], ["Si", 0.1667, 0.3333, 0.2014], ["Si", 0.3333, 0.6667, 0.2014], ["Si", 0.3333, 0.1667, 0.2014], ["Si", 0.5, 0.5, 0.2014], ["Si", 0.6667, 0.8333, 0.2014], ["Si", 0.5, 1.0, 0.2014], ["Si", 0.6667, 0.3333, 0.2014], ["Si", 0.8333, 0.6667, 0.2014], ["Si", 0.8333, 0.1667, 0.2014], ["C", 0.1667, 0.6667, 0.214], ["C", 0.3333, 0.0, 0.214], ["C", 0.1667, 0.1667, 0.214], ["C", 0.3333, 0.5, 0.214], ["C", 0.5, 0.8333, 0.214], ["C", 0.5, 0.3333, 0.214], ["C", 0.6667, 0.6667, 0.214], ["C", 0.8333, 0.0, 0.214], ["C", 0.6667, 0.1667, 0.214], ["C", 0.8333, 0.5, 0.214], ["C", 0.0, 0.8333, 0.214], ["C", 0.0, 0.3333, 0.214], ["H", 0.1667, 0.6667, 0.2354], ["H", 0.3333, 0.0, 0.2354], ["H", 0.1667, 0.1667, 0.2354], ["H", 0.3333, 0.5, 0.2354], ["H", 0.5, 0.8333, 0.2354], ["H", 0.5, 0.3333, 0.2354], ["H", 0.6667, 0.6667, 0.2354], ["H", 0.8333, 0.0, 0.2354], ["H", 0.6667, 0.1667, 0.2354], ["H", 0.8333, 0.5, 0.2354], ["H", 0.0, 0.8333, 0.2354], ["H", 0.0, 0.3333, 0.2354], ["N", 0.0411, 0.8106, 0.7724], ["O", 0.0433, 0.9215, 0.7036], ["Zn", 0.0104, 0.1083, 0.6464], ["Zn", 0.5015, 0.0076, 0.663], ["Zn", 0.5616, 0.2043, 0.713], ["O", 0.8432, 0.6276, 0.664], ["O", 0.784, 0.7933, 0.7429], ["Zn", 0.9711, 0.153, 0.5963], ["O", 0.3001, 0.5476, 0.6306], ["Zn", 0.0046, 0.6739, 0.5973], ["Zn", 0.6839, 0.0098, 0.9474], ["O", 0.2768, 0.4434, 0.6985], ["Zn", 0.155, 0.9969, 0.5985], ["O", 0.6607, 0.328, 0.5813], ["Zn", 0.4443, 0.8528, 0.7094], ["O", 0.1554, 0.1853, 0.9216], ["O", 0.3824, 0.4293, 0.7557], ["O", 0.6754, 0.0243, 0.905], ["O", 0.3306, 0.0454, 0.669], ["Zn", 0.4833, 0.1583, 0.9516], ["O", 0.5916, 0.0514, 0.6993], ["Zn", 0.1628, 0.0114, 0.9423], ["Zn", 0.794, 0.1952, 0.6892], ["Zn", 0.3247, 0.3252, 0.6021], ["O", 0.1611, 0.8318, 0.9679], ["O", 0.3942, 0.9139, 0.7847], ["Zn", 0.2181, 0.8066, 0.7616], ["O", 0.269, 0.8519, 0.7224], ["Zn", 0.6757, 0.4913, 0.9485], ["O", 0.939, 0.0122, 0.8763], ["N", 0.8224, 0.6663, 0.5865], ["N", 0.1716, 0.3581, 0.9654], ["N", 0.7396, 0.0406, 0.7757], ["Zn", 0.4893, 0.6632, 0.6045], ["O", 0.6336, 0.7084, 0.6323], ["Zn", 0.0061, 0.6101, 0.8996], ["O", 0.8921, 0.5618, 0.7283], ["Zn", 0.5831, 0.0811, 0.7718], ["Zn", 0.8867, 0.1409, 0.7508], ["N", 0.8435, 0.1794, 0.9627], ["O", 0.4865, 0.5, 0.5822], ["Zn", 0.7376, 0.924, 0.8082], ["O", 0.6164, 0.194, 0.8089], ["Zn", 0.1001, 0.6521, 0.7177], ["Zn", 0.6624, 0.014, 0.603], ["O", 0.9048, 0.2836, 0.7248], ["N", 0.3309, 0.1669, 0.5844], ["Zn", 0.3463, 0.8607, 0.6012], ["O", 0.8288, 0.0049, 0.6268], ["O", 0.7977, 0.084, 0.8359], ["Zn", 0.2739, 0.6723, 0.6575], ["O", 0.0442, 0.9405, 0.6372], ["O", 0.5017, 0.0006, 0.5765], ["Zn", 0.086, 0.4968, 0.7857], ["O", 0.1611, 0.2562, 0.8505], ["O", 0.5957, 0.5432, 0.6961], ["Zn", 0.33, 0.5651, 0.7387], ["Zn", 0.143, 0.9693, 0.7976], ["Zn", 0.2493, 0.0095, 0.7056], ["N", 0.5044, 0.4954, 0.9626], ["Zn", 0.6555, 0.4922, 0.6012], ["N", 0.8167, 0.1666, 0.5817], ["Zn", 0.5039, 0.6663, 0.9546], ["O", 0.3532, 0.0038, 0.9209], ["Zn", 0.1693, 0.5129, 0.601], ["Zn", 0.3772, 0.2154, 0.6489], ["Zn", 0.9534, 0.8587, 0.8901], ["O", 0.9165, 0.9163, 0.8155], ["Zn", 0.3218, 0.3246, 0.9507], ["O", 0.3435, 0.6793, 0.5814], ["N", 0.2572, 0.0237, 0.8321], ["Zn", 0.8348, 0.6516, 0.7543], ["O", 0.7123, 0.5654, 0.788], ["Zn", 0.1489, 0.869, 0.8526], ["Zn", 0.6894, 0.3823, 0.7964], ["Zn", 0.6586, 0.8699, 0.6542], ["O", 0.5636, 0.7422, 0.7952], ["Zn", 0.3086, 0.8294, 0.9442], ["Zn", 0.6256, 0.5591, 0.6553], ["Zn", 0.427, 0.0511, 0.8158], ["Zn", 0.7703, 0.5213, 0.6975], ["O", 0.8445, 0.4996, 0.9234], ["N", 0.1751, 0.8412, 0.5833], ["Zn", 0.5091, 0.5363, 0.7901], ["N", 0.5452, 0.3792, 0.6341], ["O", 0.6085, 0.2553, 0.7525], ["Zn", 0.6629, 0.7392, 0.7097], ["Zn", 0.4166, 0.3975, 0.7123], ["Zn", 0.7734, 0.0425, 0.8731], ["Zn", 0.3143, 0.2278, 0.8273], ["Zn", 0.9262, 0.8304, 0.6699], ["Zn", 0.8294, 0.3776, 0.7471], ["O", 0.862, 0.3616, 0.6374], ["Zn", 0.1644, 0.5122, 0.948], ["O", 0.8767, 0.4013, 0.7854], ["O", 0.0055, 0.73, 0.8719], ["N", 0.6586, 0.3198, 0.9649], ["Zn", 0.2717, 0.42, 0.6601], ["O", 0.7855, 0.8879, 0.6843], ["Zn", 0.967, 0.0555, 0.7027], ["O", 0.407, 0.4262, 0.8204], ["N", 0.3155, 0.1533, 0.9655], ["Zn", 0.8798, 0.7415, 0.8006], ["O", 0.9903, 0.9971, 0.5807], ["O", 0.2769, 0.1658, 0.7849], ["O", 0.3372, 0.682, 0.9675], ["O", 0.3816, 0.2047, 0.7193], ["N", 0.5082, 0.0147, 0.6257], ["Zn", 0.8373, 0.2149, 0.8035], ["Zn", 0.4213, 0.249, 0.7582], ["O", 0.5061, 0.7444, 0.731], ["Zn", 0.8114, 0.8264, 0.6053], ["O", 0.4595, 0.8019, 0.6717], ["Zn", 0.1768, 0.2622, 0.7698], ["Zn", 0.016, 0.1836, 0.9488], ["N", 0.6741, 0.8404, 0.9637], ["Zn", 0.1902, 0.8941, 0.6471], ["Zn", 0.8459, 0.3393, 0.5991], ["N", 0.0087, 0.5056, 0.5834], ["Zn", 0.5058, 0.0185, 0.9043], ["O", 0.0013, 0.0064, 0.9683], ["O", 0.9848, 0.838, 0.9263], ["Zn", 0.3874, 0.7439, 0.8008], ["O", 0.2181, 0.2508, 0.6386], ["Zn", 0.0722, 0.3826, 0.7007], ["O", 0.0499, 0.1236, 0.7406], ["Zn", 0.6467, 0.8441, 0.7595], ["Zn", 0.4923, 0.1533, 0.6003], ["O", 0.0011, 0.5119, 0.9691], ["Zn", 0.1311, 0.1955, 0.8861], ["O", 0.1016, 0.5631, 0.6839], ["O", 0.1601, 0.3293, 0.5821], ["O", 0.1682, 0.6513, 0.9229], ["O", 0.218, 0.5969, 0.8156], ["Zn", 0.8402, 0.8372, 0.9498], ["Zn", 0.0059, 0.922, 0.7444], ["Zn", 0.9913, 0.0892, 0.8367], ["O", 0.0664, 0.2987, 0.7965], ["O", 0.7078, 0.3243, 0.6867], ["O", 0.9746, 0.1987, 0.6783], ["O", 0.1781, 0.5966, 0.7518], ["Zn", 0.9952, 0.6715, 0.9476], ["O", 0.8326, 0.6662, 0.9688], ["O", 0.6536, 0.8345, 0.5816], ["Zn", 0.9697, 0.5484, 0.6536], ["Zn", 0.6768, 0.3214, 0.6476], ["Zn", 0.2245, 0.4253, 0.825], ["O", 0.1409, 0.709, 0.6351], ["O", 0.497, 0.9872, 0.9664], ["Zn", 0.8352, 0.3457, 0.9481]]}, "structure_after_r2scan": {"lattice_angstrom": [[9.228, 5.328, 0.0], [-9.228, 5.328, 0.0], [0.0, 0.0, 50.003]], "sites_fractional": [["Si", 0.0032, 0.5001, 0.549], ["Si", 0.1694, 0.8346, 0.5487], ["Si", 0.9968, 0.9965, 0.5471], ["Si", 0.1628, 0.3303, 0.548], ["Si", 0.3353, 0.6693, 0.5477], ["Si", 0.3332, 0.1648, 0.5494], ["Si", 0.497, 0.4984, 0.5483], ["Si", 0.6633, 0.8329, 0.5482], ["Si", 0.4988, 0.9994, 0.5444], ["Si", 0.6663, 0.331, 0.5476], ["Si", 0.8294, 0.6649, 0.5503], ["Si", 0.828, 0.1645, 0.5478], ["C", 0.1682, 0.6672, 0.5356], ["C", 0.3314, 0.0007, 0.5346], ["C", 0.1658, 0.1652, 0.5361], ["C", 0.3308, 0.4984, 0.5362], ["C", 0.4997, 0.8317, 0.5343], ["C", 0.4991, 0.333, 0.5362], ["C", 0.664, 0.6654, 0.5365], ["C", 0.8308, 0.998, 0.5355], ["C", 0.6658, 0.1674, 0.534], ["C", 0.8338, 0.5001, 0.5366], ["C", 0.998, 0.8303, 0.5362], ["C", 0.9985, 0.3316, 0.5357], ["Si", 0.1669, 0.6669, 0.4979], ["Si", 0.3322, 0.0002, 0.4974], ["Si", 0.1667, 0.1663, 0.498], ["Si", 0.3326, 0.4997, 0.4979], ["Si", 0.4999, 0.8324, 0.4971], ["Si", 0.4997, 0.333, 0.498], ["Si", 0.6665, 0.6664, 0.4982], ["Si", 0.8326, 0.9994, 0.4977], ["Si", 0.6671, 0.1675, 0.4971], ["Si", 0.8337, 0.5004, 0.4983], ["Si", 0.9994, 0.8321, 0.4982], ["Si", 0.9997, 0.3331, 0.4979], ["C", 0.1667, 0.5, 0.4852], ["C", 0.3333, 0.8333, 0.4852], ["C", 0.1667, 1.0, 0.4852], ["C", 0.3333, 0.3333, 0.4852], ["C", 0.5, 0.6667, 0.4852], ["C", 0.5, 0.1667, 0.4852], ["C", 0.6667, 0.5, 0.4852], ["C", 0.8333, 0.8333, 0.4852], ["C", 0.6667, 1.0, 0.4852], ["C", 0.8333, 0.3333, 0.4852], ["C", 0.0, 0.6667, 0.4852], ["C", 0.0, 0.1667, 0.4852], ["Si", 0.1667, 0.5, 0.4473], ["Si", 0.3333, 0.8333, 0.4473], ["Si", 0.1667, 1.0, 0.4473], ["Si", 0.3333, 0.3333, 0.4473], ["Si", 0.5, 0.6667, 0.4473], ["Si", 0.5, 0.1667, 0.4473], ["Si", 0.6667, 0.5, 0.4473], ["Si", 0.8333, 0.8333, 0.4473], ["Si", 0.6667, 1.0, 0.4473], ["Si", 0.8333, 0.3333, 0.4473], ["Si", 0.0, 0.6667, 0.4473], ["Si", 0.0, 0.1667, 0.4473], ["C", 0.1667, 0.6667, 0.4347], ["C", 0.3333, 0.0, 0.4347], ["C", 0.1667, 0.1667, 0.4347], ["C", 0.3333, 0.5, 0.4347], ["C", 0.5, 0.8333, 0.4347], ["C", 0.5, 0.3333, 0.4347], ["C", 0.6667, 0.6667, 0.4347], ["C", 0.8333, 0.0, 0.4347], ["C", 0.6667, 0.1667, 0.4347], ["C", 0.8333, 0.5, 0.4347], ["C", 0.0, 0.8333, 0.4347], ["C", 0.0, 0.3333, 0.4347], ["Si", 0.1667, 0.6667, 0.397], ["Si", 0.3333, 0.0, 0.397], ["Si", 0.1667, 0.1667, 0.397], ["Si", 0.3333, 0.5, 0.397], ["Si", 0.5, 0.8333, 0.397], ["Si", 0.5, 0.3333, 0.397], ["Si", 0.6667, 0.6667, 0.397], ["Si", 0.8333, 0.0, 0.397], ["Si", 0.6667, 0.1667, 0.397], ["Si", 0.8333, 0.5, 0.397], ["Si", 0.0, 0.8333, 0.397], ["Si", 0.0, 0.3333, 0.397], ["C", 1.0, 0.5, 0.3845], ["C", 0.1667, 0.8333, 0.3845], ["C", 0.0, 0.0, 0.3845], ["C", 0.1667, 0.3333, 0.3845], ["C", 0.3333, 0.6667, 0.3845], ["C", 0.3333, 0.1667, 0.3845], ["C", 0.5, 0.5, 0.3845], ["C", 0.6667, 0.8333, 0.3845], ["C", 0.5, 1.0, 0.3845], ["C", 0.6667, 0.3333, 0.3845], ["C", 0.8333, 0.6667, 0.3845], ["C", 0.8333, 0.1667, 0.3845], ["Si", 1.0, 0.5, 0.3466], ["Si", 0.1667, 0.8333, 0.3466], ["Si", 0.0, 0.0, 0.3466], ["Si", 0.1667, 0.3333, 0.3466], ["Si", 0.3333, 0.6667, 0.3466], ["Si", 0.3333, 0.1667, 0.3466], ["Si", 0.5, 0.5, 0.3466], ["Si", 0.6667, 0.8333, 0.3466], ["Si", 0.5, 1.0, 0.3466], ["Si", 0.6667, 0.3333, 0.3466], ["Si", 0.8333, 0.6667, 0.3466], ["Si", 0.8333, 0.1667, 0.3466], ["C", 0.1667, 0.6667, 0.334], ["C", 0.3333, 0.0, 0.334], ["C", 0.1667, 0.1667, 0.334], ["C", 0.3333, 0.5, 0.334], ["C", 0.5, 0.8333, 0.334], ["C", 0.5, 0.3333, 0.334], ["C", 0.6667, 0.6667, 0.334], ["C", 0.8333, 0.0, 0.334], ["C", 0.6667, 0.1667, 0.334], ["C", 0.8333, 0.5, 0.334], ["C", 0.0, 0.8333, 0.334], ["C", 0.0, 0.3333, 0.334], ["H", 0.1667, 0.6667, 0.3126], ["H", 0.3333, 0.0, 0.3126], ["H", 0.1667, 0.1667, 0.3126], ["H", 0.3333, 0.5, 0.3126], ["H", 0.5, 0.8333, 0.3126], ["H", 0.5, 0.3333, 0.3126], ["H", 0.6667, 0.6667, 0.3126], ["H", 0.8333, 0.0, 0.3126], ["H", 0.6667, 0.1667, 0.3126], ["H", 0.8333, 0.5, 0.3126], ["H", 0.0, 0.8333, 0.3126], ["H", 0.0, 0.3333, 0.3126], ["Si", 0.0002, 0.5019, 0.0015], ["Si", 0.1664, 0.8335, 0.0006], ["Si", 0.0016, 0.0037, 0.0011], ["Si", 0.1674, 0.3399, 0.9994], ["Si", 0.3341, 0.6698, 0.0013], ["Si", 0.329, 0.1631, 0.9991], ["Si", 0.4998, 0.4972, 0.9985], ["Si", 0.67, 0.8355, 0.9993], ["Si", 0.4996, 0.9972, 0.0002], ["Si", 0.6632, 0.3284, 0.9988], ["Si", 0.8324, 0.6658, 0.0018], ["Si", 0.8364, 0.171, 0.9981], ["C", 0.1672, 0.6682, 0.0133], ["C", 0.3335, 0.9989, 0.0124], ["C", 0.1669, 0.1704, 0.0125], ["C", 0.3361, 0.503, 0.0123], ["C", 0.5026, 0.8339, 0.0127], ["C", 0.4981, 0.3312, 0.0118], ["C", 0.6654, 0.6664, 0.0122], ["C", 0.8339, 0.0028, 0.0121], ["C", 0.667, 0.1648, 0.0118], ["C", 0.8307, 0.4978, 0.0127], ["C", 0.0003, 0.8345, 0.0128], ["C", 0.9995, 0.335, 0.0127], ["Si", 0.1669, 0.6669, 0.0508], ["Si", 0.3335, 0.0, 0.0502], ["Si", 0.167, 0.1678, 0.0501], ["Si", 0.3342, 0.5002, 0.0501], ["Si", 0.5009, 0.8335, 0.0504], ["Si", 0.4995, 0.333, 0.0498], ["Si", 0.6656, 0.6663, 0.0502], ["Si", 0.833, 0.0008, 0.0501], ["Si", 0.6669, 0.1664, 0.0499], ["Si", 0.8321, 0.4988, 0.0504], ["Si", 0.0002, 0.8337, 0.0506], ["Si", 0.9995, 0.3328, 0.0502], ["C", 0.1667, 0.5, 0.0628], ["C", 0.3333, 0.8333, 0.0628], ["C", 0.1667, 1.0, 0.0628], ["C", 0.3333, 0.3333, 0.0628], ["C", 0.5, 0.6667, 0.0628], ["C", 0.5, 0.1667, 0.0628], ["C", 0.6667, 0.5, 0.0628], ["C", 0.8333, 0.8333, 0.0628], ["C", 0.6667, 1.0, 0.0628], ["C", 0.8333, 0.3333, 0.0628], ["C", 0.0, 0.6667, 0.0628], ["C", 0.0, 0.1667, 0.0628], ["Si", 0.1667, 0.5, 0.1007], ["Si", 0.3333, 0.8333, 0.1007], ["Si", 0.1667, 1.0, 0.1007], ["Si", 0.3333, 0.3333, 0.1007], ["Si", 0.5, 0.6667, 0.1007], ["Si", 0.5, 0.1667, 0.1007], ["Si", 0.6667, 0.5, 0.1007], ["Si", 0.8333, 0.8333, 0.1007], ["Si", 0.6667, 1.0, 0.1007], ["Si", 0.8333, 0.3333, 0.1007], ["Si", 0.0, 0.6667, 0.1007], ["Si", 0.0, 0.1667, 0.1007], ["C", 0.1667, 0.6667, 0.1133], ["C", 0.3333, 0.0, 0.1133], ["C", 0.1667, 0.1667, 0.1133], ["C", 0.3333, 0.5, 0.1133], ["C", 0.5, 0.8333, 0.1133], ["C", 0.5, 0.3333, 0.1133], ["C", 0.6667, 0.6667, 0.1133], ["C", 0.8333, 0.0, 0.1133], ["C", 0.6667, 0.1667, 0.1133], ["C", 0.8333, 0.5, 0.1133], ["C", 0.0, 0.8333, 0.1133], ["C", 0.0, 0.3333, 0.1133], ["Si", 0.1667, 0.6667, 0.1511], ["Si", 0.3333, 0.0, 0.1511], ["Si", 0.1667, 0.1667, 0.1511], ["Si", 0.3333, 0.5, 0.1511], ["Si", 0.5, 0.8333, 0.1511], ["Si", 0.5, 0.3333, 0.1511], ["Si", 0.6667, 0.6667, 0.1511], ["Si", 0.8333, 0.0, 0.1511], ["Si", 0.6667, 0.1667, 0.1511], ["Si", 0.8333, 0.5, 0.1511], ["Si", 0.0, 0.8333, 0.1511], ["Si", 0.0, 0.3333, 0.1511], ["C", 1.0, 0.5, 0.1635], ["C", 0.1667, 0.8333, 0.1635], ["C", 0.0, 0.0, 0.1635], ["C", 0.1667, 0.3333, 0.1635], ["C", 0.3333, 0.6667, 0.1635], ["C", 0.3333, 0.1667, 0.1635], ["C", 0.5, 0.5, 0.1635], ["C", 0.6667, 0.8333, 0.1635], ["C", 0.5, 1.0, 0.1635], ["C", 0.6667, 0.3333, 0.1635], ["C", 0.8333, 0.6667, 0.1635], ["C", 0.8333, 0.1667, 0.1635], ["Si", 1.0, 0.5, 0.2014], ["Si", 0.1667, 0.8333, 0.2014], ["Si", 0.0, 0.0, 0.2014], ["Si", 0.1667, 0.3333, 0.2014], ["Si", 0.3333, 0.6667, 0.2014], ["Si", 0.3333, 0.1667, 0.2014], ["Si", 0.5, 0.5, 0.2014], ["Si", 0.6667, 0.8333, 0.2014], ["Si", 0.5, 1.0, 0.2014], ["Si", 0.6667, 0.3333, 0.2014], ["Si", 0.8333, 0.6667, 0.2014], ["Si", 0.8333, 0.1667, 0.2014], ["C", 0.1667, 0.6667, 0.214], ["C", 0.3333, 0.0, 0.214], ["C", 0.1667, 0.1667, 0.214], ["C", 0.3333, 0.5, 0.214], ["C", 0.5, 0.8333, 0.214], ["C", 0.5, 0.3333, 0.214], ["C", 0.6667, 0.6667, 0.214], ["C", 0.8333, 0.0, 0.214], ["C", 0.6667, 0.1667, 0.214], ["C", 0.8333, 0.5, 0.214], ["C", 0.0, 0.8333, 0.214], ["C", 0.0, 0.3333, 0.214], ["H", 0.1667, 0.6667, 0.2354], ["H", 0.3333, 0.0, 0.2354], ["H", 0.1667, 0.1667, 0.2354], ["H", 0.3333, 0.5, 0.2354], ["H", 0.5, 0.8333, 0.2354], ["H", 0.5, 0.3333, 0.2354], ["H", 0.6667, 0.6667, 0.2354], ["H", 0.8333, 0.0, 0.2354], ["H", 0.6667, 0.1667, 0.2354], ["H", 0.8333, 0.5, 0.2354], ["H", 0.0, 0.8333, 0.2354], ["H", 0.0, 0.3333, 0.2354], ["N", 0.0721, 0.7982, 0.7719], ["O", 0.0714, 0.9089, 0.7034], ["Zn", 0.0358, 0.1054, 0.6452], ["Zn", 0.529, 0.0066, 0.6627], ["Zn", 0.5911, 0.1981, 0.7123], ["O", 0.8729, 0.6217, 0.6627], ["O", 0.8152, 0.7823, 0.7426], ["Zn", 0.9729, 0.1499, 0.5962], ["O", 0.3151, 0.5416, 0.6294], ["Zn", 0.0012, 0.6702, 0.5948], ["Zn", 0.6828, 0.0082, 0.9497], ["O", 0.3094, 0.4371, 0.6984], ["Zn", 0.16, 0.9942, 0.5979], ["O", 0.6639, 0.324, 0.581], ["Zn", 0.477, 0.846, 0.7089], ["O", 0.1572, 0.1847, 0.9214], ["O", 0.4148, 0.4206, 0.7556], ["O", 0.685, 0.0118, 0.9022], ["O", 0.3595, 0.0496, 0.6694], ["Zn", 0.4863, 0.1561, 0.9507], ["O", 0.6214, 0.0451, 0.6988], ["Zn", 0.1595, 0.0067, 0.9443], ["Zn", 0.8238, 0.188, 0.689], ["Zn", 0.3232, 0.3211, 0.6009], ["O", 0.1609, 0.8284, 0.9674], ["O", 0.4244, 0.9039, 0.7843], ["Zn", 0.2496, 0.7951, 0.7608], ["O", 0.3003, 0.8439, 0.7219], ["Zn", 0.6701, 0.4889, 0.9505], ["O", 0.9551, 0.0023, 0.8753], ["N", 0.8211, 0.6629, 0.5855], ["N", 0.1711, 0.3544, 0.9654], ["N", 0.7706, 0.0294, 0.7749], ["Zn", 0.4985, 0.6586, 0.6041], ["O", 0.6476, 0.7026, 0.632], ["Zn", 0.0305, 0.6102, 0.9007], ["O", 0.9243, 0.5526, 0.7277], ["Zn", 0.6151, 0.0715, 0.7717], ["Zn", 0.9232, 0.1327, 0.7509], ["N", 0.8444, 0.1792, 0.9627], ["O", 0.4892, 0.4955, 0.5821], ["Zn", 0.7669, 0.9119, 0.8074], ["O", 0.6434, 0.1825, 0.8083], ["Zn", 0.1322, 0.6441, 0.7165], ["Zn", 0.6593, 0.0085, 0.6018], ["O", 0.9386, 0.2742, 0.7248], ["N", 0.3345, 0.1648, 0.5843], ["Zn", 0.3446, 0.8489, 0.6001], ["O", 0.8479, 0.0021, 0.6275], ["O", 0.8271, 0.074, 0.8344], ["Zn", 0.3066, 0.6761, 0.6565], ["O", 0.074, 0.9417, 0.6378], ["O", 0.4998, 0.9965, 0.5764], ["Zn", 0.1167, 0.4844, 0.7838], ["O", 0.1836, 0.2427, 0.8495], ["O", 0.6284, 0.5348, 0.696], ["Zn", 0.3626, 0.5542, 0.7369], ["Zn", 0.1765, 0.9553, 0.7972], ["Zn", 0.2778, 0.0007, 0.7052], ["N", 0.5009, 0.4948, 0.9627], ["Zn", 0.6593, 0.4867, 0.6004], ["N", 0.8167, 0.1601, 0.5818], ["Zn", 0.5008, 0.6659, 0.9548], ["O", 0.3686, 0.0039, 0.9195], ["Zn", 0.176, 0.5118, 0.6005], ["Zn", 0.4025, 0.2157, 0.6483], ["Zn", 0.9669, 0.8498, 0.8904], ["O", 0.9418, 0.8987, 0.8153], ["Zn", 0.3211, 0.3212, 0.9511], ["O", 0.3472, 0.6758, 0.5812], ["N", 0.2853, 0.0135, 0.832], ["Zn", 0.8637, 0.6392, 0.7537], ["O", 0.7429, 0.5525, 0.7876], ["Zn", 0.1747, 0.868, 0.8543], ["Zn", 0.7209, 0.3703, 0.7955], ["Zn", 0.6898, 0.869, 0.6541], ["O", 0.5928, 0.7306, 0.7945], ["Zn", 0.313, 0.8297, 0.9444], ["Zn", 0.6557, 0.5599, 0.6546], ["Zn", 0.455, 0.041, 0.8157], ["Zn", 0.8059, 0.5166, 0.6963], ["O", 0.8622, 0.5003, 0.9222], ["N", 0.1754, 0.8367, 0.583], ["Zn", 0.5394, 0.5253, 0.7899], ["N", 0.5734, 0.3776, 0.6347], ["O", 0.6407, 0.2458, 0.7521], ["Zn", 0.6947, 0.7299, 0.7092], ["Zn", 0.4485, 0.3861, 0.7109], ["Zn", 0.7895, 0.0336, 0.8717], ["Zn", 0.3407, 0.216, 0.8274], ["Zn", 0.957, 0.8243, 0.6687], ["Zn", 0.8609, 0.3677, 0.7462], ["O", 0.889, 0.356, 0.6369], ["Zn", 0.1702, 0.5117, 0.9482], ["O", 0.907, 0.3884, 0.7849], ["O", 0.0269, 0.7272, 0.8721], ["N", 0.6611, 0.3192, 0.9644], ["Zn", 0.3013, 0.4236, 0.6594], ["O", 0.8157, 0.8792, 0.6841], ["Zn", 0.9989, 0.0456, 0.7018], ["O", 0.4333, 0.4131, 0.8198], ["N", 0.3187, 0.1508, 0.9651], ["Zn", 0.9132, 0.7274, 0.8002], ["O", 0.9927, 0.9937, 0.5806], ["O", 0.309, 0.1521, 0.7842], ["O", 0.3368, 0.6816, 0.968], ["O", 0.4112, 0.1955, 0.7196], ["N", 0.5075, 0.008, 0.6256], ["Zn", 0.8715, 0.2035, 0.8026], ["Zn", 0.4546, 0.2403, 0.7579], ["O", 0.5378, 0.7364, 0.7303], ["Zn", 0.8161, 0.8249, 0.6036], ["O", 0.4909, 0.7999, 0.6711], ["Zn", 0.2129, 0.2514, 0.7684], ["Zn", 0.016, 0.1828, 0.9488], ["N", 0.6732, 0.8369, 0.9637], ["Zn", 0.23, 0.9041, 0.6449], ["Zn", 0.8506, 0.3362, 0.5982], ["N", 0.0132, 0.5041, 0.5834], ["Zn", 0.5195, 0.0108, 0.904], ["O", 0.0004, 0.0048, 0.9682], ["O", 0.9868, 0.8355, 0.9268], ["Zn", 0.4163, 0.7319, 0.7996], ["O", 0.242, 0.251, 0.6388], ["Zn", 0.1024, 0.3735, 0.6998], ["O", 0.0829, 0.1121, 0.7398], ["Zn", 0.678, 0.8336, 0.7588], ["Zn", 0.4952, 0.149, 0.5996], ["O", 0.005, 0.5125, 0.9687], ["Zn", 0.1439, 0.1904, 0.8858], ["O", 0.131, 0.5533, 0.683], ["O", 0.1596, 0.326, 0.5821], ["O", 0.1959, 0.6511, 0.9213], ["O", 0.2468, 0.583, 0.8139], ["Zn", 0.8399, 0.8364, 0.9501], ["Zn", 0.0368, 0.9099, 0.7438], ["Zn", 0.0149, 0.0677, 0.8372], ["O", 0.0981, 0.2884, 0.7938], ["O", 0.7401, 0.3177, 0.6867], ["O", 0.0017, 0.1895, 0.6783], ["O", 0.2123, 0.5885, 0.7507], ["Zn", 0.9902, 0.667, 0.9482], ["O", 0.8309, 0.6647, 0.9687], ["O", 0.655, 0.8317, 0.5816], ["Zn", 0.0033, 0.546, 0.6515], ["Zn", 0.7051, 0.3197, 0.6476], ["Zn", 0.2488, 0.4099, 0.824], ["O", 0.175, 0.7129, 0.6356], ["O", 0.4963, 0.9853, 0.9666], ["Zn", 0.8381, 0.3459, 0.948]]}, "definitions": "The barrier for holes is the channel's valence edge less the insulator's, and that for electrons is the insulator's conduction edge less the channel's. By our own rule, the glass's valence edge passes over one filled level for every 20 anions, which in oxides usually puts it 0.2 to 0.7 eV under the highest, and with nitrogen can put it further. Its conduction edge passes over up to as many empty levels that are spread over fewer than ten atoms.", "run_times": ["r²SCAN and HSE06 on the channel's crystal (8 atoms): 8 s on 16 vCPUs (Intel Xeon).", "melt, quench and vibrations of the glass with PET-MAD, 6 runs (147 atoms): 2,649 to 4,424 s each on 4 vCPUs (AMD EPYC).", "r²SCAN relaxation of the glass in the DFT code, with no result: 371 s on 16 vCPUs (AMD EPYC).", "r²SCAN relaxation of the glass in the DFT code, 5 runs (147 atoms): 238 to 810 s each on 16 vCPUs (AMD EPYC, Intel Xeon).", "levels of the glass in the DFT code, once with HSE06 and twice with dielectric-dependent PBE0, 5 runs (147 atoms): 733 to 990 s each on 16 vCPUs (AMD EPYC).", "melt and quench of the insulator on the channel with PET-MAD, 10 runs (318 atoms): 708 to 2,526 s each on 16 vCPUs (AMD EPYC, Intel Xeon).", "r²SCAN relaxation of the stack in the DFT code, 10 runs (414 atoms): 269 to 983 s each on 16 vCPUs (AMD EPYC, Intel Xeon)."]}